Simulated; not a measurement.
{"formula": "Na5InO4", "space_group": "Pmmn", "property": "electric field gradients and quadrupole couplings", "method": {"name": "r²SCAN", "program": "dft", "known_error": "In our tests on 74 crystals, 83 quadrupole couplings of various elements lay typically 10% from the measured ones, and within 25% four times in five, though small ones can be far off."}, "notes": ["The gradients are for atoms at rest. Vzz is the tensor's principal value of largest size. A coupling is the size of eQVzz/h, for the isotope's tabulated quadrupole moment Q (Stone, IAEA, INDC(NDS)-0833, 2021). A site's number counts its element's sites in the structure's order.", "Spin–orbit coupling is left out, which can move the gradients at and beside In. In our tests it moved some heavy elements' by next to nothing, and Bi's in Bi₂Se₃ by over half.", "The remaining notes are on the crystal's structure and ground state.", "A real form can lie above another if it is made at high pressure or temperature. DFT can also misrank two forms, as r²SCAN puts rutile above anatase, and hcp Co above bcc.", "The gap of an oxide of Zn, Cd, In or tetravalent Sn in r²SCAN is often half the real one."], "structure": {"origin_choice": 2, "cell": {"a": 7.365, "b": 7.573, "c": 5.453}, "sites": [["Na", "2a", 0.25, 0.25, 0.1967], ["Na", "8g", 0.0101, 0.5554, 0.2557], ["In", "2b", 0.25, 0.75, 0.7794], ["O", "4e", 0.25, 0.5166, 0.9828], ["O", "4f", 0.5119, 0.25, 0.4216]], "relaxed_in": "r²SCAN", "starting_structure": "a calculated one from the Materials Project"}, "values": {"sites": {"Na1": {"Vzz_1e21_V_per_m2": -0.63, "asymmetry": 0.35, "isotope": "23Na", "quadrupole_coupling_size_MHz": 1.59, "highest_NQR_line_MHz": 0.81}, "Na2": {"Vzz_1e21_V_per_m2": 1.73, "asymmetry": 0.66, "isotope": "23Na", "quadrupole_coupling_size_MHz": 4.36, "highest_NQR_line_MHz": 2.33}, "In": {"Vzz_1e21_V_per_m2": 4.52, "asymmetry": 0.59, "Vzz_axis": "along c", "isotope": "115In", "quadrupole_coupling_size_MHz": 84.3, "highest_NQR_line_MHz": 13.6}, "O1": {"Vzz_1e21_V_per_m2": 6.18, "asymmetry": 0.17, "isotope": "17O", "quadrupole_coupling_size_MHz": 3.83, "highest_NQR_line_MHz": 1.14}, "O2": {"Vzz_1e21_V_per_m2": 6.15, "asymmetry": 0.09, "isotope": "17O", "quadrupole_coupling_size_MHz": 3.81, "highest_NQR_line_MHz": 1.14}}}, "ground_state": {"method": "r²SCAN", "program": "dft", "energy_above_hull_meV_per_atom": 6, "magnetic_order": "none"}, "notes_on_the_results": {"notes": ["By Löwdin's projections, In's p orbital along the axis of Vzz holds 0.47 electrons, and the two across it 0.47 each on average. These counts move charge from anions to cations, so they compare only between sites with like neighbours, and to about 0.03 electron. In our tests an imbalance of under 0.2 electron followed the gradient poorly.", "The remaining notes are on the crystal's structure and ground state.", "The crystal lies 6 meV per atom above another structure of this formula, one from the Materials Project in space group Pbca."]}, "run_times": {"this_property": ["r²SCAN single point with electric field gradients (20 atoms, 128 k-points): 18 s on 4 vCPUs (AMD EPYC).", "r²SCAN single point (20 atoms, 128 k-points): 32 s on 4 vCPUs (AMD EPYC).", "Together these used 3.3 vCPU-minutes."]}}